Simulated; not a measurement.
{"series": "Core levels after adsorption of EtOH on monoclinic HfO₂(001)", "what_changes": "how the surface is ended", "about": "These values are gathered from the members' own records, and the series may have further members that aren't given here. A pair of members is compared in the methods that have both. The methods disagree on it if two put it in opposite orders, each by more than any stated margin, and it's otherwise too close to tell if one is within that margin. Signs are counted likewise. A percentage is null where the mean size is within the margin. Agreement between methods doesn't show that they're right.", "quantities": [{"quantity": "O 1s binding energy from the clean face's vacuum level, in eV", "methods_and_checks": ["Plane-wave PAW DFT in VASP 6.6.1, as the difference of total energies with and without a core hole, corrected on a surface for the hole's periodic images. Each functional takes the same structure, which r²SCAN+rVV10 in our DFT code relaxed, mostly from a learned potential's proposal. Each element's binding energies are tied to one measured line, so the functionals' agreement on their size shows little, and it's their changes between members that test them. The runs have a frozen core, and on our test molecules r²SCAN's 2p shifts of Al, Si, P and S were on average 6 to 7% larger than all-electron PySCF's, by up to 0.6 eV, and some metals' were off by as large a share or more. A small shift whose initial- and final-state parts nearly cancel can be off by a larger one. A member with unlike atoms of an element gives the sort that its note names. Unless the quantity names an element, that atom can be of another element from one member to the next, as the one that binds comes first. Outside metals each face has its own zero, its vacuum level, so a change of binding energy between faces includes that of their potentials, and spectra wouldn't show it as it stands. Members can differ in their site and coverage, and their own records have the known errors."], "members": [{"member": "bare monoclinic HfO₂(001)", "note": "1s of O in EtOH, bonded to H and C, and to 2 Hf of the surface; its sort is unchecked against measurements", "r²SCAN": 539.36, "HSE06": 539.38, "PBEsol": 539.36}, {"member": "fluorinated monoclinic HfO₂(001), with 7.6 bridging F per nm²", "note": "1s of O in EtOH, bonded to H and C, and to Hf of the surface; its sort is unchecked against measurements", "r²SCAN": 539.13, "HSE06": 539.17, "PBEsol": 539.11}, {"member": "aminated monoclinic HfO₂(001), with 3.8 bridging NH₂ and 3.8 bridging OH per nm²", "note": "1s of O in EtOH, bonded to H and C, and to Hf of the surface; its sort is unchecked against measurements", "r²SCAN": 537.94, "HSE06": 537.95, "PBEsol": 537.93}, {"member": "hydroxylated monoclinic HfO₂(001), with 7.6 bridging OH per nm²", "note": "1s of O in EtOH, bonded to H and C, and to Hf of the surface; its sort is unchecked against measurements", "r²SCAN": 538.52, "HSE06": 538.55, "PBEsol": 538.51}], "agreement": {"margin": 0.1, "all methods": {"on_each_member's_sign": {"agree": 4, "disagree": 0}, "on_each_pair's_order": {"agree": 6, "disagree": 0}}, "HSE06 against r²SCAN": {"on_each_member's_sign": {"agree": 4, "disagree": 0}, "on_each_pair's_order": {"agree": 6, "disagree": 0}, "mean_difference": 0.025, "mean_absolute_difference_as_percent_of_the_mean_size": 0.0, "mean_absolute_difference_in_changes_between_members_as_percent_of_their_mean_size": 2.1}, "PBEsol against r²SCAN": {"on_each_member's_sign": {"agree": 4, "disagree": 0}, "on_each_pair's_order": {"agree": 6, "disagree": 0}, "mean_difference": -0.01, "mean_absolute_difference_as_percent_of_the_mean_size": 0.0, "mean_absolute_difference_in_changes_between_members_as_percent_of_their_mean_size": 1.2}}}, {"quantity": "shift from free EtOH's O bonded to H and C, in eV", "methods_and_checks": ["Plane-wave PAW DFT in VASP 6.6.1, as the difference of total energies with and without a core hole, corrected on a surface for the hole's periodic images. Each functional takes the same structure, which r²SCAN+rVV10 in our DFT code relaxed, mostly from a learned potential's proposal. Each element's binding energies are tied to one measured line, so the functionals' agreement on their size shows little, and it's their changes between members that test them. The runs have a frozen core, and on our test molecules r²SCAN's 2p shifts of Al, Si, P and S were on average 6 to 7% larger than all-electron PySCF's, by up to 0.6 eV, and some metals' were off by as large a share or more. A small shift whose initial- and final-state parts nearly cancel can be off by a larger one. A member with unlike atoms of an element gives the sort that its note names. Unless the quantity names an element, that atom can be of another element from one member to the next, as the one that binds comes first. Outside metals each face has its own zero, its vacuum level, so a change of binding energy between faces includes that of their potentials, and spectra wouldn't show it as it stands. Members can differ in their site and coverage, and their own records have the known errors."], "members": [{"member": "bare monoclinic HfO₂(001)", "note": "1s of O in EtOH, bonded to H and C, and to 2 Hf of the surface; counted from free EtOH's O bonded to H and C; its sort is unchecked against measurements", "r²SCAN": 0.59, "HSE06": 0.62, "PBEsol": 0.53}, {"member": "fluorinated monoclinic HfO₂(001), with 7.6 bridging F per nm²", "note": "1s of O in EtOH, bonded to H and C, and to Hf of the surface; counted from free EtOH's O bonded to H and C; its sort is unchecked against measurements", "r²SCAN": 0.36, "HSE06": 0.41, "PBEsol": 0.28}, {"member": "aminated monoclinic HfO₂(001), with 3.8 bridging NH₂ and 3.8 bridging OH per nm²", "note": "1s of O in EtOH, bonded to H and C, and to Hf of the surface; counted from free EtOH's O bonded to H and C; its sort is unchecked against measurements", "r²SCAN": -0.83, "HSE06": -0.81, "PBEsol": -0.91}, {"member": "hydroxylated monoclinic HfO₂(001), with 7.6 bridging OH per nm²", "note": "1s of O in EtOH, bonded to H and C, and to Hf of the surface; counted from free EtOH's O bonded to H and C; its sort is unchecked against measurements", "r²SCAN": -0.24, "HSE06": -0.21, "PBEsol": -0.32}], "agreement": {"margin": 0.1, "all methods": {"on_each_member's_sign": {"agree": 4, "disagree": 0}, "on_each_pair's_order": {"agree": 6, "disagree": 0}}, "HSE06 against r²SCAN": {"on_each_member's_sign": {"agree": 4, "disagree": 0}, "on_each_pair's_order": {"agree": 6, "disagree": 0}, "mean_difference": 0.0325, "mean_absolute_difference_as_percent_of_the_mean_size": 6.4, "mean_absolute_difference_in_changes_between_members_as_percent_of_their_mean_size": 1.9}, "PBEsol against r²SCAN": {"on_each_member's_sign": {"agree": 4, "disagree": 0}, "on_each_pair's_order": {"agree": 6, "disagree": 0}, "mean_difference": -0.075, "mean_absolute_difference_as_percent_of_the_mean_size": 14.9, "mean_absolute_difference_in_changes_between_members_as_percent_of_their_mean_size": 1.2}}}, {"quantity": "C 1s binding energy from the clean face's vacuum level, in eV", "methods_and_checks": ["Plane-wave PAW DFT in VASP 6.6.1, as the difference of total energies with and without a core hole, corrected on a surface for the hole's periodic images. Each functional takes the same structure, which r²SCAN+rVV10 in our DFT code relaxed, mostly from a learned potential's proposal. Each element's binding energies are tied to one measured line, so the functionals' agreement on their size shows little, and it's their changes between members that test them. The runs have a frozen core, and on our test molecules r²SCAN's 2p shifts of Al, Si, P and S were on average 6 to 7% larger than all-electron PySCF's, by up to 0.6 eV, and some metals' were off by as large a share or more. A small shift whose initial- and final-state parts nearly cancel can be off by a larger one. A member with unlike atoms of an element gives the sort that its note names. Unless the quantity names an element, that atom can be of another element from one member to the next, as the one that binds comes first. Outside metals each face has its own zero, its vacuum level, so a change of binding energy between faces includes that of their potentials, and spectra wouldn't show it as it stands. Members can differ in their site and coverage, and their own records have the known errors."], "members": [{"member": "bare monoclinic HfO₂(001)", "note": "1s of C in EtOH, bonded to 2 H, O and C; its sort is unchecked against measurements", "r²SCAN": 292.59, "HSE06": 292.68, "PBEsol": 292.51}, {"member": "fluorinated monoclinic HfO₂(001), with 7.6 bridging F per nm²", "note": "1s of C in EtOH, bonded to 2 H, O and C; its sort is unchecked against measurements", "r²SCAN": 292.39, "HSE06": 292.47, "PBEsol": 292.31}, {"member": "aminated monoclinic HfO₂(001), with 3.8 bridging NH₂ and 3.8 bridging OH per nm²", "note": "1s of C in EtOH, bonded to 2 H, O and C; its sort is unchecked against measurements", "r²SCAN": 291.78, "HSE06": 291.85, "PBEsol": 291.69}, {"member": "hydroxylated monoclinic HfO₂(001), with 7.6 bridging OH per nm²", "note": "1s of C in EtOH, bonded to 2 H, O and C; its sort is unchecked against measurements", "r²SCAN": 292.12, "HSE06": 292.2, "PBEsol": 292.04}], "agreement": {"margin": 0.1, "all methods": {"on_each_member's_sign": {"agree": 4, "disagree": 0}, "on_each_pair's_order": {"agree": 6, "disagree": 0}}, "HSE06 against r²SCAN": {"on_each_member's_sign": {"agree": 4, "disagree": 0}, "on_each_pair's_order": {"agree": 6, "disagree": 0}, "mean_difference": 0.08, "mean_absolute_difference_as_percent_of_the_mean_size": 0.0, "mean_absolute_difference_in_changes_between_members_as_percent_of_their_mean_size": 2.2}, "PBEsol against r²SCAN": {"on_each_member's_sign": {"agree": 4, "disagree": 0}, "on_each_pair's_order": {"agree": 6, "disagree": 0}, "mean_difference": -0.0825, "mean_absolute_difference_as_percent_of_the_mean_size": 0.0, "mean_absolute_difference_in_changes_between_members_as_percent_of_their_mean_size": 1.1}}}, {"quantity": "shift from free EtOH's C bonded to 2 H, O and C, in eV", "methods_and_checks": ["Plane-wave PAW DFT in VASP 6.6.1, as the difference of total energies with and without a core hole, corrected on a surface for the hole's periodic images. Each functional takes the same structure, which r²SCAN+rVV10 in our DFT code relaxed, mostly from a learned potential's proposal. Each element's binding energies are tied to one measured line, so the functionals' agreement on their size shows little, and it's their changes between members that test them. The runs have a frozen core, and on our test molecules r²SCAN's 2p shifts of Al, Si, P and S were on average 6 to 7% larger than all-electron PySCF's, by up to 0.6 eV, and some metals' were off by as large a share or more. A small shift whose initial- and final-state parts nearly cancel can be off by a larger one. A member with unlike atoms of an element gives the sort that its note names. Unless the quantity names an element, that atom can be of another element from one member to the next, as the one that binds comes first. Outside metals each face has its own zero, its vacuum level, so a change of binding energy between faces includes that of their potentials, and spectra wouldn't show it as it stands. Members can differ in their site and coverage, and their own records have the known errors."], "members": [{"member": "bare monoclinic HfO₂(001)", "note": "1s of C in EtOH, bonded to 2 H, O and C; counted from free EtOH's C bonded to 2 H, O and C; its sort is unchecked against measurements", "r²SCAN": 0.25, "HSE06": 0.3, "PBEsol": 0.15}, {"member": "fluorinated monoclinic HfO₂(001), with 7.6 bridging F per nm²", "note": "1s of C in EtOH, bonded to 2 H, O and C; counted from free EtOH's C bonded to 2 H, O and C; its sort is unchecked against measurements", "r²SCAN": 0.05, "HSE06": 0.09, "PBEsol": -0.05}, {"member": "aminated monoclinic HfO₂(001), with 3.8 bridging NH₂ and 3.8 bridging OH per nm²", "note": "1s of C in EtOH, bonded to 2 H, O and C; counted from free EtOH's C bonded to 2 H, O and C; its sort is unchecked against measurements", "r²SCAN": -0.56, "HSE06": -0.53, "PBEsol": -0.66}, {"member": "hydroxylated monoclinic HfO₂(001), with 7.6 bridging OH per nm²", "note": "1s of C in EtOH, bonded to 2 H, O and C; counted from free EtOH's C bonded to 2 H, O and C; its sort is unchecked against measurements", "r²SCAN": -0.22, "HSE06": -0.18, "PBEsol": -0.32}], "agreement": {"margin": 0.1, "all methods": {"on_each_member's_sign": {"agree": 3, "disagree": 0, "too_close_to_tell": 1}, "on_each_pair's_order": {"agree": 6, "disagree": 0}}, "HSE06 against r²SCAN": {"on_each_member's_sign": {"agree": 3, "disagree": 0, "too_close_to_tell": 1}, "on_each_pair's_order": {"agree": 6, "disagree": 0}, "mean_difference": 0.04, "mean_absolute_difference_as_percent_of_the_mean_size": 14.8, "mean_absolute_difference_in_changes_between_members_as_percent_of_their_mean_size": 2.2}, "PBEsol against r²SCAN": {"on_each_member's_sign": {"agree": 3, "disagree": 0, "too_close_to_tell": 1}, "on_each_pair's_order": {"agree": 6, "disagree": 0}, "mean_difference": -0.1, "mean_absolute_difference_as_percent_of_the_mean_size": 37.0, "mean_absolute_difference_in_changes_between_members_as_percent_of_their_mean_size": 0.0}}}, {"quantity": "shift from free EtOH's C bonded to 3 H and C, in eV", "methods_and_checks": ["Plane-wave PAW DFT in VASP 6.6.1, as the difference of total energies with and without a core hole, corrected on a surface for the hole's periodic images. Each functional takes the same structure, which r²SCAN+rVV10 in our DFT code relaxed, mostly from a learned potential's proposal. Each element's binding energies are tied to one measured line, so the functionals' agreement on their size shows little, and it's their changes between members that test them. The runs have a frozen core, and on our test molecules r²SCAN's 2p shifts of Al, Si, P and S were on average 6 to 7% larger than all-electron PySCF's, by up to 0.6 eV, and some metals' were off by as large a share or more. A small shift whose initial- and final-state parts nearly cancel can be off by a larger one. A member with unlike atoms of an element gives the sort that its note names. Unless the quantity names an element, that atom can be of another element from one member to the next, as the one that binds comes first. Outside metals each face has its own zero, its vacuum level, so a change of binding energy between faces includes that of their potentials, and spectra wouldn't show it as it stands. Members can differ in their site and coverage, and their own records have the known errors."], "members": [{"member": "bare monoclinic HfO₂(001)", "note": "1s of C in EtOH, bonded to 3 H and C; counted from free EtOH's C bonded to 3 H and C; its sort is unchecked against measurements", "r²SCAN": 0.26, "HSE06": 0.28, "PBEsol": 0.17}, {"member": "fluorinated monoclinic HfO₂(001), with 7.6 bridging F per nm²", "note": "1s of C in EtOH, bonded to 3 H and C; counted from free EtOH's C bonded to 3 H and C; its sort is unchecked against measurements", "r²SCAN": 0.22, "HSE06": 0.24, "PBEsol": 0.14}, {"member": "aminated monoclinic HfO₂(001), with 3.8 bridging NH₂ and 3.8 bridging OH per nm²", "note": "1s of C in EtOH, bonded to 3 H and C; counted from free EtOH's C bonded to 3 H and C; its sort is unchecked against measurements", "r²SCAN": -0.27, "HSE06": -0.24, "PBEsol": -0.36}, {"member": "hydroxylated monoclinic HfO₂(001), with 7.6 bridging OH per nm²", "note": "1s of C in EtOH, bonded to 3 H and C; counted from free EtOH's C bonded to 3 H and C; its sort is unchecked against measurements", "r²SCAN": -0.14, "HSE06": -0.12, "PBEsol": -0.24}], "agreement": {"margin": 0.1, "all methods": {"on_each_member's_sign": {"agree": 4, "disagree": 0}, "on_each_pair's_order": {"agree": 5, "disagree": 0, "too_close_to_tell": 1}}, "HSE06 against r²SCAN": {"on_each_member's_sign": {"agree": 4, "disagree": 0}, "on_each_pair's_order": {"agree": 5, "disagree": 0, "too_close_to_tell": 1}, "mean_difference": 0.0225, "mean_absolute_difference_as_percent_of_the_mean_size": 10.1, "mean_absolute_difference_in_changes_between_members_as_percent_of_their_mean_size": 1.5}, "PBEsol against r²SCAN": {"on_each_member's_sign": {"agree": 4, "disagree": 0}, "on_each_pair's_order": {"agree": 5, "disagree": 0, "too_close_to_tell": 1}, "mean_difference": -0.09, "mean_absolute_difference_as_percent_of_the_mean_size": 40.4, "mean_absolute_difference_in_changes_between_members_as_percent_of_their_mean_size": 3.1}}}, {"quantity": "shift from the substrate's own line, of a surface atom that the species has changed, in eV", "methods_and_checks": ["Plane-wave PAW DFT in VASP 6.6.1, as the difference of total energies with and without a core hole, corrected on a surface for the hole's periodic images. Each functional takes the same structure, which r²SCAN+rVV10 in our DFT code relaxed, mostly from a learned potential's proposal. Each element's binding energies are tied to one measured line, so the functionals' agreement on their size shows little, and it's their changes between members that test them. The runs have a frozen core, and on our test molecules r²SCAN's 2p shifts of Al, Si, P and S were on average 6 to 7% larger than all-electron PySCF's, by up to 0.6 eV, and some metals' were off by as large a share or more. A small shift whose initial- and final-state parts nearly cancel can be off by a larger one. A member with unlike atoms of an element gives the sort that its note names. Unless the quantity names an element, that atom can be of another element from one member to the next, as the one that binds comes first. Outside metals each face has its own zero, its vacuum level, so a change of binding energy between faces includes that of their potentials, and spectra wouldn't show it as it stands. Members can differ in their site and coverage, and their own records have the known errors."], "members": [{"member": "bare monoclinic HfO₂(001)", "note": "4f7/2 of surface Hf bonded to 5 O, and to O of the species; its sort is unchecked against measurements", "r²SCAN": 0.11, "HSE06": 0.13, "PBEsol": 0.11}, {"member": "fluorinated monoclinic HfO₂(001), with 7.6 bridging F per nm²", "note": "4f7/2 of surface Hf bonded to 4 O and 2 F, and to O of the species; its sort is unchecked against measurements", "r²SCAN": 0.12, "HSE06": 0.14, "PBEsol": 0.12}, {"member": "aminated monoclinic HfO₂(001), with 3.8 bridging NH₂ and 3.8 bridging OH per nm²", "note": "4f7/2 of surface Hf bonded to 5 O and N, and to O of the species; its sort is unchecked against measurements", "r²SCAN": -0.15, "HSE06": -0.15, "PBEsol": -0.15}, {"member": "hydroxylated monoclinic HfO₂(001), with 7.6 bridging OH per nm²", "note": "4f7/2 of surface Hf bonded to 6 O, and to O of the species; its sort is unchecked against measurements", "r²SCAN": 0.06, "HSE06": 0.07, "PBEsol": 0.06}], "agreement": {"margin": 0.1, "all methods": {"on_each_member's_sign": {"agree": 3, "disagree": 0, "too_close_to_tell": 1}, "on_each_pair's_order": {"agree": 3, "disagree": 0, "too_close_to_tell": 3}}, "HSE06 against r²SCAN": {"on_each_member's_sign": {"agree": 3, "disagree": 0, "too_close_to_tell": 1}, "on_each_pair's_order": {"agree": 3, "disagree": 0, "too_close_to_tell": 3}, "mean_difference": 0.0125, "mean_absolute_difference_as_percent_of_the_mean_size": 11.4, "mean_absolute_difference_in_changes_between_members_as_percent_of_their_mean_size": 8.1}, "PBEsol against r²SCAN": {"on_each_member's_sign": {"agree": 3, "disagree": 0, "too_close_to_tell": 1}, "on_each_pair's_order": {"agree": 3, "disagree": 0, "too_close_to_tell": 3}, "mean_difference": 0.0, "mean_absolute_difference_as_percent_of_the_mean_size": 0.0, "mean_absolute_difference_in_changes_between_members_as_percent_of_their_mean_size": 0.0}}}]}